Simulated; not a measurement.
{"film": "Mo", "face": "Mo(110)", "precursor": "MoOF4", "co_reactants": ["Zn(C2H5)2"], "about": "A calculated cycle of thermal atomic layer deposition (ALD), in growth on one face of the film itself, so it says nothing of nucleation on another material. Its values are calculated, and use a measurement only where they say so. The precursor and the process may never have been tried, and volatility wasn't calculated. * marks an adsorbed species, (g) a gas and (s) a solid. Formulas show which atoms are joined, and no multiple bonds.", "caveat": "In rev-vdW-DF2's tests of this slab with Cl, CO and an adatom, a finer k-mesh than the energies' moved an energy of adsorption by up to 0.03 eV (1.5%), a wider cell (where the site was the same) by 0.02 eV (0.8%), and more held layers by 0.02 eV (0.9%), where the percentages are of those energies' mean size.", "series": ["Thermal ALD on Mo(110) with Zn(C2H5)2, in which the metal's precursor changes", "Thermal ALD on Mo(110) from MoOF4, in which the co-reactant changes", "Thermal ALD from MoOF4 and Zn(C2H5)2, in which the film or its face changes"], "conditions": "MoOF4 at 10 Pa for 2 s, then Zn(C2H5)2 at 100 Pa for 10 s, each followed by 5 s in vacuum.", "method": {"slab": "The slab was cut from the crystal at rev-vdW-DF2's lattice (a = 3.149 Å), and is 6.7 Å thick, with its lowest 50% of atoms held.", "dft": "Plane-wave PAW DFT in our DFT code. Each adsorbed fragment and each step was calculated alone on a slab about 11 to 14 Å wide. Learned potentials proposed poses and paths, and rev-vdW-DF2 gave the structures and the adsorbates' harmonic vibrations. r²SCAN+rVV10, optB88-vdW and RPBE are single points on those. optB88-vdW is close kin to rev-vdW-DF2, so their agreement shows little. RPBE has no dispersion, and can leave a molecule unbound on those structures, which acts as a false barrier to its landing, so its kinetics means little for bulky precursors.", "network": "The steps were listed by rule: the loss of each ligand, the scissions of small fragments, chosen transfers of H and of ligands, and the ways to volatile products. A step outside that list may be faster. A metal complex or silane that any of our cycles doses is taken only in the pose in which it lands, even where a step makes it on the face. Some have a form that is lower by 0.2 to about 2 eV, so such a step can be far too slow. No step here joins C* to C2*, which can matter. The co-reactant by itself runs on all this cycle's steps, which depend on the precursor's ligands, so its own deposit, and whether growth counts as self-limited, can differ greatly between cycles on one face.", "rates": "Harmonic transition-state theory, on the adsorbates' own modes less a saddle's lowest, with those under 50 cm⁻¹ raised to that, and ideal gases with their full entropy. There's no tunnelling, and equivalent paths count once. Diffusion and a molecule's landing in its adsorbed state are assumed to have no barrier. An atom joins or leaves a solid, with no barrier, as a bare adatom. On a flat face a lone one usually lies well above the solid, so the last ligand may leave more easily at a real step or island. A metal atom can also do so with one of the face's O, as at a kink, and in a further run with one halogen. Either can give etching, which may or may not be real. Where DFT's layers of a compound film's own elements, or of Al or Zn, gather into islands, atoms also pass straight between those and the solids, which can speed etching as well as growth, though a step's values are a lone adatom's. Other atoms first have to leave theirs.", "simulation": "Our own mean-field rate equations, with 15 sites a nm² and nothing fitted to measurements, ran from the clean face for up to 100 cycles. Residues can go on building up for thousands, so even a growth that isn't marked as still changing may later fall, or stop. By-products never return, one with a metal, Si or B but no C or H leaves no faster than its vapour pressure in that functional allows (where it isn't also a reactant, and the calculated solids and 100 Pa of O2 can make it up; RPBE's is often many powers of ten above the others', and can give false etching), and the face keeps its structure. In a cycle, residues stay on top and block the face, and a solid that their chemical potentials favour is only noted. The precursor was also run by itself, on the steps that all its cycles on this face share, and once more with its metal's carbides, nitrides, oxides and phosphides free to grow and one atomic layer of the film within reach. Any carbon of its own can also become graphite, with no barrier, in a third such run, and in no other. In those three its own O, and its N except on a nitride, are crowded as its other fragments are. No other solid has a surface of its own, so the model can miss the growth of an oxide that ends a real window. The cycles ended sooner only where they repeated exactly, or were very slow to integrate. Any others are marked as still changing if their deposit varied by over 5% plus 0.005 atoms a nm² in the last 30, unless they swing. A swing's mean can depend on the time steps. Bare foreign adatoms that are under 1e-20 a site name no solid, unless the face also holds islands of them, or bare carbon chains.", "crowding": "A fragment's binding weakens as in DFT's layers of it, or of one with the same two or more atoms other than H, and steeply beyond the densest, which a small cell can make too sharp for a large ligand. Any other, and NH3, is raised by the layer's spreading pressure times its van der Waals footprint, and if it's volatile by at most its binding. Any attraction in DFT's layers is left out, unless single atoms gather into islands. A gas with a calculated vapour pressure counts as volatile above 1e-4 Pa, a sharp switch that can itself start or stop the growth. Only this cycle's own layers lend their curves, so another cycle on this face may crowd the same fragment differently. A molecule that may lie on top of the layer takes almost no room, so one that evaporates slowly can pile up past a layer. A metal complex's saddle is raised as its reactants are, and any other by the mean of its two sides. There are no hydrogen bonds between unlike species, so NH3 and H2O are hindered too much. In 5678 of our rev-vdW-DF2 calculations of a fragment or a saddle in a layer of another, made after this rule was chosen, the mean rise was 0.52 eV, and 0.80 eV by this rule, whose mean error was 0.50 eV (77% of the rises' mean size). 40% of those layers were of O, CO, Cl or F, and 75% on pure metals. A full layer can jam, since a step's products need their whole size in it, which can give a false lack of growth. Growth can be very sensitive to those sizes: making one residue 7% smaller cut one cycle's a hundredfold, and giving fragments that differ only in H their own sizes, in place of one, moved some onsets by over 200 K, in several functionals alike. The model also assumes that H crowds only H, that bare metal atoms crowd only each other, that a co-reactant's own O, N, halogen, Si, B, Al or Zn species crowd only each other (but for O beside a halide or oxide precursor), and that all the rest crowd each other. In DFT's layers those groups do crowd each other. The assumption stands in for a real layer's defects and for reactions on top of it, so the groups' amounts can add up to more than a real face holds. One further run has a single group."}, "checks_against_measurements": ["This model missed our pass mark against published processes (70% of each outcome right, and temperatures within 50 K, better than guessing their median and 75% in order). So did an earlier version, whose cases guided its changes. It ran at its own doses, on flat faces, and is fitted to no case, but wasn't built blind to any. Growth counted, self-limited or not, at any temperature that the paper tried, unless one foreign solid stayed favoured. The figures are rev-vdW-DF2's. Its new cases are too few for a pass. Of 6 processes that grew the metal, it grew it in 3, but all of those are just old cases with one more dose. In 6 that grew an oxide or a nitride, it grew no metal, but nothing else either. For 7 precursors, its temperatures of decomposition were a mean 219 K from the published ones (42% of the absolute temperature; +162 K with its sign), or 120 K (23%; +40 K) if their carbon can become graphite, against 85 K for guessing their median. Many of the published ones are only upper bounds, and one is disputed. On the old cases, which are no test of the changes, it grew the metal in 19 of the 24 that did (RPBE in 4, and rev-vdW-DF2 in 2 if every adsorbate crowds every other), and wrongly in 3 of the 11 that didn't. It was off by 78 K (16%; +58 K) in 18 lowest reported temperatures of growth, against 47 K for guessing, and by 267 K (50%; +255 K) in 8 of decomposition, or 126 K (24%; +37 K) with graphite, against 86 K. Temperatures outside 50 to 650 °C count as those ends, and without graphite 9 of the 15 precursors didn't decompose below 650 °C. Most of the processes that grew the metal burn the ligands of Ru, Rh or Ir, and none confirms the model's growth from a chloride, or of a silicide or an aluminide.", "Against the tabulated enthalpies of 26 whole reactions of 12 precursors (halides, carbonyls and RuO₄), for each molecule of precursor, the mean absolute error was 1.57 eV (47% of the mean size) in rev-vdW-DF2, 1.59 (47%) in r²SCAN+rVV10, 1.94 (57%) in optB88-vdW and 1.76 (52%) in RPBE. Every one was too far uphill in every method, so the methods' spread doesn't show this error. VASP repeated three of them in all but RPBE, and was a further 0.05 to 0.36 eV uphill (2% to 13% of the error). In rev-vdW-DF2, 93 differences between them of over 0.3 eV (5.1 on average) were 15% off, and 95% had the right sign. So rev-vdW-DF2 missed our pass mark (0.5 eV and 15%). For 3 that burn two precursors' ligands, the mean absolute error was 5.53 eV (8.9% of the mean size) in rev-vdW-DF2, 4.46 (7.1%) in r²SCAN+rVV10, 5.67 (9.1%) in optB88-vdW and 4.88 (7.8%) in RPBE. So rev-vdW-DF2 missed our pass mark (the same).", "Against 15 barriers of small molecules on Ru, Rh, Ir and NiAl, derived from measurements (three are those of functionals that match molecular beams, one of them RPBE), the mean absolute error was 0.41 eV (46% of the mean size) in rev-vdW-DF2, 0.50 (55%) in r²SCAN+rVV10, 0.35 (39%) in optB88-vdW and 0.16 (18%) in RPBE. On average rev-vdW-DF2 put the 7 from the gas 0.56 eV (77%) too low, the 5 splittings on the surface 0.29 eV (31%) too low and the 3 recombinations 0.28 eV (22%) too high. In rev-vdW-DF2, 29 differences between them of over 0.2 eV (0.87 on average) were 58% off, and 86% had the right sign. So rev-vdW-DF2 missed our pass mark (0.2 eV and 25%, with differences under 50% off and 85% right in sign). RPBE met it. Trends between faces are barely tested. No measured case had a halogen, a precursor or a large ligand, or was on Mo or a silicide.", "Against 9 binding energies of H, O and small molecules on Ru, Rh and Ir, derived from measurements, the mean absolute error was 0.33 eV (29% of the mean size) in rev-vdW-DF2, 0.49 (43%) in r²SCAN+rVV10, 0.33 (29%) in optB88-vdW and 0.29 (25%) in RPBE. In rev-vdW-DF2, all of them were too strong. RPBE's error is mostly that of NH₃ and two alkanes, which it binds too weakly or not at all. In rev-vdW-DF2, 7 differences between them of over 0.2 eV (0.61 on average) were 25% off, and 100% had the right sign. So rev-vdW-DF2 missed our pass mark (0.2 eV and 25%, with differences under 50% off and 85% right in sign). Trends between faces are barely tested. No measured case had a halogen, a precursor or a large ligand, or was on Mo or a compound."], "this_network": {"fragments": 74, "steps": {"with a saddle": 123, "with no saddle on their lowest proposed path": 6, "with an estimated top": 8, "dropped, since a fragment of theirs falls apart by itself": 1}, "layers": 13}, "how_steps_are_given": "Each functional's list is the reaction energy and the barrier (electronic, in eV), and log10 of the rate constant per second at 200, 300 and 400 °C. All are for the bare face, and count from reactants that lie apart, so crowding changes them. A rate is the constant times each reactant's coverage, and a landing's is for one site at its dose's pressure. The bonds and the prefactor are rev-vdW-DF2's, and the prefactor goes with the electronic barrier at 300 °C. The lists of fastest steps rank only scissions, chosen transfers and desorption, and not additions or most other reverse steps, which may be faster.", "cycle": {"simulation": "rev-vdW-DF2's at 75 °C", "outcome": "self-limited growth, with solid C favoured", "its last cycle's balance for each Mo atom, to two figures, without traces but with side reactions, which an endless supply of gas can make huge": "19 Zn(C2H5)2(g) + 16 MoOF4(g) → Mo(s) + 7 MoF5(g) + 8 MoO2F2(g) + 13 Zn(C2H5)F(g) + 5.8 Zn(g) + 16 C2H4(g) + 8.3 C2H6(g) + 4 H2(g)", "doubt": "For its gases to leave at 75 °C, the model's crowding has to weaken their binding: MoO2F2's by at least 2.7 eV and MoF5's by at least 2.6 eV. On a real face they may stay, or react in another way.", "route": "One closed route along that cycle's net flows, for one unit of Mo. Others run beside it, so its net reaction needn't be the balance.", "net": {"reaction": "6 Zn(C2H5)2(g) + 2 MoOF4(g) → Mo(s) + MoO2F2(g) + 6 Zn(C2H5)F(g) + 3 C2H4(g) + 3 C2H6(g)", "electronic energy, and free energy at 200, 300 and 400 °C with each gas at 1 bar, in eV": {"rev-vdW-DF2": [-0.6, -4.14, -4.83, -5.51], "r²SCAN+rVV10": [-0.21, -3.75, -4.44, -5.12], "optB88-vdW": [-0.51, -4.05, -4.74, -5.42], "RPBE": [-1.1, -4.64, -5.34, -6.01]}, "agreement": "The functionals agree on the sign at 300 °C, where they differ by up to 0.90 eV, or 19% of its mean size.", "by_other_methods": {"about": "Enthalpy at 298 K, partly from measurement. The gases and the solid's free atoms are in each method, in Gaussians, with rev-vdW-DF2's vibrations. The atoms condense by their elements' measured enthalpies of sublimation (CRC Handbook, 2000), and a compound forms from its elements in rev-vdW-DF2. It has no spin–orbit coupling, whose lowering of a heavy atom would put deposition further downhill. No rate or simulation uses it. Against the tabulated enthalpies of 12 reductions of gaseous halides and oxides by H₂, the mean absolute error was 0.46 eV (20% of the mean size) in ωB97M-V, 0.55 (23%) in ωB97M(2) and 0.35 (15%) in CCSD(T). So ωB97M-V missed our pass mark (0.5 eV and 15%). On the 26 reactions by which the slabs' methods were checked, the mean absolute error was 0.72 eV (21% of the mean size) in ωB97M-V, 0.85 (25%) in ωB97M(2) and 0.32 (9.4%) in CCSD(T). On the 3 that burn ligands, the mean absolute error was 1.68 eV (2.7% of the mean size) in ωB97M-V, 1.68 (2.7%) in ωB97M(2) and 0.32 (2.1%) in CCSD(T) (on the 1 that gave a value). No scored case had Rh or Ir.", "enthalpy_at_25_°C_eV": {"CCSD(T)": -2.48, "ωB97M-V": -2.51, "ωB97M(2)": -2.02}}}, "doses": [{"dose": "MoOF4", "sum": "2 MoOF4(g) + 3 Zn* → Mo(s) + MoO2F2(g) + 3 ZnF2*", "steps": [{"step": "MoOF4(g) → MoOF4*", "times": "2", "rev-vdW-DF2": [-3.61, 0.0, 3.8, 3.7, 3.7], "r²SCAN+rVV10": [-4.19, 0.0, 3.8, 3.7, 3.7], "optB88-vdW": [-3.7, 0.0, 3.8, 3.7, 3.7], "RPBE": [-2.01, 0.0, 3.8, 3.7, 3.7]}, {"step": "MoOF4* → MoOF3* + F*", "times": "2", "rev-vdW-DF2": [-0.59, 0.18, 10.6, 10.9, 11.2], "r²SCAN+rVV10": [-0.57, 0.09, 11.5, 11.7, 11.8], "optB88-vdW": [-0.61, 0.17, 10.7, 11.0, 11.2], "RPBE": [-0.79, 0.37, 8.5, 9.2, 9.7], "bonds_at_the_saddle": "Mo–F 2.42 Å", "log10_prefactor": 12.5}, {"step": "MoOF3* → MoOF2* + F*", "times": "2", "rev-vdW-DF2": [-0.16, 0.44, 8.0, 8.8, 9.4], "r²SCAN+rVV10": [-0.23, 0.38, 8.7, 9.4, 9.9], "optB88-vdW": [-0.16, 0.41, 8.3, 9.1, 9.6], "RPBE": [0.0, 0.64, 5.9, 7.0, 7.9], "bonds_at_the_saddle": "Mo–F 2.38 Å", "log10_prefactor": 12.7}, {"step": "MoOF2* → MoOF* + F*", "rev-vdW-DF2": [-0.32, 0.49, 7.6, 8.5, 9.1], "r²SCAN+rVV10": [-0.36, 0.48, 7.7, 8.6, 9.2], "optB88-vdW": [-0.32, 0.47, 7.8, 8.6, 9.2], "RPBE": [-0.27, 0.53, 7.1, 8.1, 8.8], "bonds_at_the_saddle": "Mo–F 2.51 Å", "log10_prefactor": 12.8}, {"step": "MoOF* → MoF* + O*", "rev-vdW-DF2": [-0.1, 0.67, 5.5, 6.8, 7.6], "r²SCAN+rVV10": [-0.15, 0.67, 5.6, 6.8, 7.7], "optB88-vdW": [-0.11, 0.65, 5.8, 7.0, 7.9], "RPBE": [-0.21, 0.56, 6.7, 7.7, 8.5], "bonds_at_the_saddle": "Mo–O 3.62 Å", "log10_prefactor": 12.7}, {"step": "MoOF2* + O* → MoO2F2*, with no saddle by assumption", "note": "Many starts of MoO2F2* fell apart as they relaxed on the learned potential PET-MAD, so the simulation lets it split and rejoin with no saddle, beside any path that has one. DFT didn't test that.", "reaction_energy_eV": {"rev-vdW-DF2": 0.38, "r²SCAN+rVV10": 0.44, "optB88-vdW": 0.4, "RPBE": 0.38}}, {"step": "MoO2F2* → MoO2F2(g)", "rev-vdW-DF2": [4.05, 4.05, -24.8, -17.4, -12.2], "r²SCAN+rVV10": [4.54, 4.54, -30.0, -21.7, -15.9], "optB88-vdW": [4.08, 4.08, -25.1, -17.6, -12.4], "RPBE": [2.51, 2.51, -8.3, -3.8, -0.7], "log10_prefactor": 18.3}, {"step": "MoF* → Mo* + F*", "rev-vdW-DF2": [0.16, 0.58, 6.5, 7.6, 8.3], "r²SCAN+rVV10": [0.12, 0.62, 6.1, 7.2, 8.0], "optB88-vdW": [0.13, 0.55, 6.8, 7.8, 8.5], "RPBE": [0.41, 0.72, 5.0, 6.3, 7.3], "bonds_at_the_saddle": "Mo–F 2.80 Å", "log10_prefactor": 12.7}, {"step": "Zn* + F* → ZnF*", "times": "3", "rev-vdW-DF2": [0.32, 0.36, 8.9, 9.5, 10.0], "r²SCAN+rVV10": [0.38, 0.43, 8.2, 9.0, 9.5], "optB88-vdW": [0.31, 0.35, 9.0, 9.6, 10.1], "RPBE": [0.25, 0.3, 9.5, 10.0, 10.4], "bonds_at_the_saddle": "Zn–F 2.20 Å", "log10_prefactor": 12.7}, {"step": "ZnF* + F* → ZnF2*", "times": "3", "note": "Its lowest proposed path had no saddle. Any further barrier is the height of a pose on that path over the lowest one. In DFT further bonds parted beyond its top.", "rev-vdW-DF2": [0.36, 0.36, 9.2, 10.0, 10.5], "r²SCAN+rVV10": [0.36, 0.36, 9.2, 9.9, 10.5], "optB88-vdW": [0.37, 0.37, 9.1, 9.9, 10.4], "RPBE": [0.28, 0.28, 10.1, 10.7, 11.0], "log10_prefactor": 13.1}, {"step": "Mo* → Mo(s)", "reaction_energy_eV": {"rev-vdW-DF2": -1.12, "r²SCAN+rVV10": -1.18, "optB88-vdW": -1.03, "RPBE": -0.99}}]}, {"dose": "Zn(C2H5)2", "sum": "6 Zn(C2H5)2(g) + 3 ZnF2* → 6 Zn(C2H5)F(g) + 3 Zn* + 3 C2H4(g) + 3 C2H6(g)", "steps": [{"step": "Zn(C2H5)2(g) → Zn(C2H5)2*", "times": "6", "rev-vdW-DF2": [-1.69, 0.0, 4.9, 4.8, 4.8], "r²SCAN+rVV10": [-2.01, 0.0, 4.9, 4.8, 4.8], "optB88-vdW": [-1.71, 0.0, 4.9, 4.8, 4.8], "RPBE": [-0.44, 0.0, 4.9, 4.8, 4.5]}, {"step": "Zn(C2H5)2* → Zn(C2H5)* + C2H5*", "times": "6", "rev-vdW-DF2": [-0.85, 0.04, 12.4, 12.4, 12.4], "r²SCAN+rVV10": [-0.85, 0.09, 11.8, 12.0, 12.1], "optB88-vdW": [-0.76, 0.01, 12.6, 12.6, 12.6], "RPBE": [-0.85, 0.0, 13.0, 13.1, 13.1], "bonds_at_the_saddle": "Zn–C 2.63 Å", "log10_prefactor": 12.7}, {"step": "ZnF2* → ZnF* + F*", "times": "3", "note": "Its lowest proposed path had no saddle. Any further barrier is the height of a pose on that path over the lowest one. In DFT further bonds parted beyond its top.", "rev-vdW-DF2": [-0.36, 0.0, 13.0, 13.1, 13.1], "r²SCAN+rVV10": [-0.36, 0.0, 13.0, 13.1, 13.1], "optB88-vdW": [-0.37, 0.0, 13.0, 13.1, 13.1], "RPBE": [-0.28, 0.0, 13.0, 13.1, 13.1], "log10_prefactor": 13.1}, {"step": "Zn(C2H5)* + F* → Zn(C2H5)F*", "times": "3", "note": "Its lowest proposed path had no saddle. Any further barrier is the height of a pose on that path over the lowest one.", "rev-vdW-DF2": [0.42, 0.42, 7.7, 8.5, 9.0], "r²SCAN+rVV10": [0.39, 0.39, 8.0, 8.7, 9.2], "optB88-vdW": [0.48, 0.48, 7.1, 7.9, 8.6], "RPBE": [0.9, 0.9, 2.6, 4.2, 5.4], "log10_prefactor": 12.2}, {"step": "ZnF* + C2H5* → Zn(C2H5)F*", "times": "3", "rev-vdW-DF2": [0.89, 2.6, 4.4, 5.6], "r²SCAN+rVV10": [0.84, 2.6, 4.4, 5.7], "optB88-vdW": [0.83, 0.87, 3.3, 5.0, 6.2], "RPBE": [0.87, 0.93, 2.7, 4.5, 5.7], "bonds_at_the_saddle": "Zn–C 2.55 Å", "log10_prefactor": 12.6}, {"step": "Zn(C2H5)F* → Zn(C2H5)F(g)", "times": "6", "rev-vdW-DF2": [1.83, 1.83, -2.1, 1.3, 3.6], "r²SCAN+rVV10": [2.2, 2.2, -6.1, -2.0, 0.8], "optB88-vdW": [1.84, 1.84, -2.2, 1.1, 3.5], "RPBE": [0.53, 0.53, 11.7, 12.6, 13.1], "log10_prefactor": 17.3}, {"step": "C2H5* → C2H4* + H*", "times": "3", "rev-vdW-DF2": [-0.55, 0.3, 10.9, 11.3, 11.5], "r²SCAN+rVV10": [-0.61, 0.33, 10.5, 11.0, 11.3], "optB88-vdW": [-0.51, 0.34, 10.5, 10.9, 11.3], "RPBE": [-0.42, 0.35, 10.3, 10.8, 11.1], "bonds_at_the_saddle": "C–H 1.54 Å", "log10_prefactor": 13.9}, {"step": "Zn(C2H5)* + H* → Zn* + C2H6*", "times": "3", "note": "Its top isn't a converged saddle, but is held where a learned potential's was.", "rev-vdW-DF2": [-0.03, 2.4, 4.0, 5.2], "r²SCAN+rVV10": [0.09, 0.96, 2.1, 3.8, 5.0], "optB88-vdW": [-0.06, 1.1, 0.6, 2.5, 3.9], "RPBE": [0.08, 1.54, -4.0, -1.3, 0.7], "log10_prefactor": 12.3}, {"step": "C2H4* → C2H4(g)", "times": "3", "rev-vdW-DF2": [1.79, 1.79, -2.3, 1.1, 3.4], "r²SCAN+rVV10": [2.04, 2.04, -4.9, -1.0, 1.6], "optB88-vdW": [1.66, 1.66, -0.9, 2.2, 4.4], "RPBE": [0.95, 0.95, 6.7, 8.5, 9.7], "log10_prefactor": 16.9}, {"step": "C2H6* → C2H6(g)", "times": "3", "rev-vdW-DF2": [0.25, 0.25, 11.7, 12.0, 12.2], "r²SCAN+rVV10": [0.32, 0.32, 10.9, 11.4, 11.7], "optB88-vdW": [0.3, 0.3, 11.2, 11.6, 11.8], "RPBE": [-0.21, 0.0, 13.0, 13.1, 13.1], "log10_prefactor": 14.2}]}]}, "competing_reactions": {"fastest_steps_of_each_reactant_and_ligand": {"MoOF4*": [{"step": "MoOF4* → MoOF3* + F*, with no saddle by assumption", "note": "Many starts of MoOF4* fell apart as they relaxed on the learned potential PET-MAD, so the simulation lets it split and rejoin with no saddle, beside any path that has one. DFT didn't test that.", "reaction_energy_eV": {"rev-vdW-DF2": -0.59, "r²SCAN+rVV10": -0.57, "optB88-vdW": -0.61, "RPBE": -0.79}}, {"step": "MoOF4* → MoF4* + O*", "rev-vdW-DF2": [-0.93, 0.13, 11.3, 11.6, 11.8], "r²SCAN+rVV10": [-0.98, 0.12, 11.4, 11.6, 11.8], "optB88-vdW": [-0.93, 0.12, 11.5, 11.7, 11.8], "RPBE": [-0.93, 0.1, 11.7, 11.9, 12.0], "bonds_at_the_saddle": "Mo–O 2.60 Å", "log10_prefactor": 12.7}, {"step": "MoOF4* → MoOF3* + F*", "values": "as above"}, {"step": "MoOF4* → MoOF4(g)", "rev-vdW-DF2": [3.61, 3.61, -20.1, -13.5, -8.9], "r²SCAN+rVV10": [4.19, 4.19, -26.3, -18.6, -13.3], "optB88-vdW": [3.7, 3.7, -21.1, -14.4, -9.7], "RPBE": [2.01, 2.01, -3.1, 0.5, 3.0], "log10_prefactor": 18.2}], "Zn(C2H5)2*": [{"step": "Zn(C2H5)2* → Zn(C2H5)* + C2H5*", "values": "as above"}, {"step": "Zn(C2H5)2* + MoOF4* → Zn(C2H5)2F* + MoOF3*", "rev-vdW-DF2": [-0.38, 0.28, 10.4, 10.8, 11.1], "r²SCAN+rVV10": [-0.35, 0.29, 10.2, 10.7, 11.0], "optB88-vdW": [-0.36, 0.3, 10.1, 10.6, 10.9], "RPBE": [-0.41, 0.61, 6.8, 7.9, 8.6], "bonds_at_the_saddle": "Mo–F 2.76 Å, Zn–F 2.33 Å", "log10_prefactor": 13.2}, {"step": "Zn(C2H5)2* → Zn(C2H5)2(g)", "rev-vdW-DF2": [1.69, 1.69, -1.0, 2.0, 4.2], "r²SCAN+rVV10": [2.01, 2.01, -4.5, -0.8, 1.7], "optB88-vdW": [1.71, 1.71, -1.2, 1.9, 4.0], "RPBE": [0.44, 0.44, 12.2, 13.0, 13.1], "log10_prefactor": 16.9}], "C2H5*": [{"step": "C2H5* → C2H4* + H*", "values": "as above"}, {"step": "C2H5* → CH3CH* + H*", "rev-vdW-DF2": [-0.35, 0.59, 8.4, 9.3, 9.9], "r²SCAN+rVV10": [-0.38, 0.63, 7.9, 8.9, 9.6], "optB88-vdW": [-0.32, 0.63, 8.0, 8.9, 9.6], "RPBE": [-0.28, 0.63, 8.0, 9.0, 9.6], "bonds_at_the_saddle": "C–H 1.62 Å", "log10_prefactor": 14.5}, {"step": "C2H5* → CH2* + CH3*", "rev-vdW-DF2": [-0.38, 1.25, 1.6, 3.8, 5.4], "r²SCAN+rVV10": [-0.49, 1.35, 0.5, 2.9, 4.6], "optB88-vdW": [-0.35, 1.22, 1.9, 4.1, 5.6], "RPBE": [-0.28, 1.26, 1.4, 3.7, 5.3], "bonds_at_the_saddle": "C–C 2.16 Å", "log10_prefactor": 14.8}]}, "the_precursor_alone": {"about": "One dose and purge of the precursor on the clean face at 400 °C, in rev-vdW-DF2's simulation.", "gases_given_off_less_taken_up_per_nm2": {"MoOF4(g)": -6.8, "MoF5(g)": 2.8, "MoO2F2(g)": 0.8, "MoOF3(g)": 0.39, "MoF4(g)": 0.15}, "left_on_each_nm2": {"F*": 9.5, "O*": 4.8}, "doubt": "For its gases to leave at 400 °C, the model's crowding has to weaken their binding: MoF5's by at least 1.3 eV, MoO2F2's by at least 1.5 eV and MoOF3's by at least 1.5 eV. On a real face they may stay, or react in another way.", "one_of_its_routes": "MoOF4(g) → 1/5 Mo(s) + 4/5 MoF5(g) + O*", "steps": [{"step": "MoOF4(g) → MoOF4*", "values": "as above"}, {"step": "MoOF4* → MoF4* + O*", "times": "4/5", "values": "as above"}, {"step": "MoOF4* → MoOF3* + F*, with no saddle by assumption", "times": "1/5", "values": "as above"}, {"step": "MoOF3* → MoF3* + O*", "times": "1/5", "rev-vdW-DF2": [-0.43, 0.38, 8.9, 9.6, 10.1], "r²SCAN+rVV10": [-0.48, 0.34, 9.3, 9.9, 10.3], "optB88-vdW": [-0.42, 0.37, 9.0, 9.6, 10.1], "RPBE": [-0.37, 0.45, 8.1, 8.9, 9.5], "bonds_at_the_saddle": "Mo–O 2.86 Å", "log10_prefactor": 12.9}, {"step": "MoF3* → MoF2* + F*", "times": "1/5", "rev-vdW-DF2": [-0.44, 0.35, 9.0, 9.7, 10.1], "r²SCAN+rVV10": [-0.51, 0.34, 9.2, 9.8, 10.2], "optB88-vdW": [-0.47, 0.33, 9.2, 9.8, 10.3], "RPBE": [-0.25, 0.53, 7.1, 8.1, 8.8], "bonds_at_the_saddle": "Mo–F 2.26 Å", "log10_prefactor": 12.8}, {"step": "MoF2* → MoF* + F*", "times": "1/5", "rev-vdW-DF2": [0.3, 0.93, 4.0, 5.7, 6.9], "r²SCAN+rVV10": [0.25, 3.9, 5.6, 6.8], "optB88-vdW": [0.3, 0.93, 4.0, 5.7, 7.0], "RPBE": [0.15, 0.79, 5.5, 6.9, 8.0], "bonds_at_the_saddle": "Mo–F 2.29 Å", "log10_prefactor": 13.9}, {"step": "MoF* → Mo* + F*", "times": "1/5", "values": "as above"}, {"step": "MoF4* + F* → MoF5*, with no saddle by assumption", "times": "4/5", "note": "Many starts of MoF5* fell apart as they relaxed on the learned potential PET-MAD, so the simulation lets it split and rejoin with no saddle, beside any path that has one. DFT didn't test that.", "reaction_energy_eV": {"rev-vdW-DF2": 0.63, "r²SCAN+rVV10": 0.6, "optB88-vdW": 0.64, "RPBE": 0.44}}, {"step": "MoF5* → MoF5(g)", "times": "4/5", "rev-vdW-DF2": [4.0, 4.0, -23.3, -16.0, -11.0], "r²SCAN+rVV10": [4.52, 4.52, -28.8, -20.6, -14.8], "optB88-vdW": [4.08, 4.08, -24.1, -16.7, -11.6], "RPBE": [2.62, 2.62, -8.6, -3.9, -0.6], "log10_prefactor": 19.2}, {"step": "Mo* → Mo(s)", "times": "1/5", "values": "as above"}]}, "by_thermodynamics": {"about": "Each reactant's most favourable overall reaction by itself or with the film, whatever its rate, among the calculated solids and this network's gases, by rev-vdW-DF2's free energy at 300 °C.", "MoOF4": "none", "Zn(C2H5)2": {"reaction": "8 Mo(s) + Zn(C2H5)2(g) → 4 Mo2C(s) + Zn(s) + 5 H2(g)", "electronic energy, and free energy at 200, 300 and 400 °C with each gas at 1 bar, in eV": {"rev-vdW-DF2": [-1.86, -4.88, -5.28, -5.71], "r²SCAN+rVV10": [-1.35, -4.37, -4.78, -5.2], "optB88-vdW": [-1.65, -4.67, -5.07, -5.5], "RPBE": [-0.22, -3.24, -3.64, -4.07]}, "agreement": "The functionals agree on the sign at 300 °C, where they differ by up to 1.64 eV, or 35% of its mean size."}}, "decomposition_in_the_gas": {"method": "Single points in Gaussian bases in our DFT code, on PBE0-D3(BJ) structures, for the single steps that a search with the learned potential OrbMol-v2 found likeliest. Saddles have transition-state theory's rates, and bonds that break without one a ceiling, from rejoining at every collision. The rates are for 10 Pa of the vapour in 100 Pa of N2, and are forward ones alone, so less is lost where the products rejoin. Surfaces, chains and routes of several steps aren't counted, and can be far faster. Against 5 measured rates of silanes' and aluminium alkyls' eliminations at high pressure, the rates were off by a mean factor of 18.1 in ωB97M-V, 19.8 in PBE0-D3(BJ) and 86.0 in r²SCAN-D4. As free-energy barriers, in ωB97M-V, 8 differences between them of over 0.2 eV (0.68 on average) were 29% off, and 100% had the right sign. So ωB97M-V missed our pass mark (tenfold, with differences under 50% off and 85% right in sign). No transition metal's rate was checked, nor the slowing at low pressure. These rates aren't in the simulation.", "MoOF4": {"fastest_at_400_°C": "MoOF4 → MoOF3 + F", "log10 of a ceiling on the calculated channels' forward rate per second at 200, 300 and 400 °C": {"ωB97M-V": [-27.2, -19.4, -14.2], "PBE0-D3(BJ)": [-27.4, -19.6, -14.3], "r²SCAN-D4": [-32.3, -23.6, -17.5], "ωB97M(2)": [-28.7, -20.7, -15.2], "CCSD(T)": [-27.8, -19.9, -14.6]}}, "Zn(C2H5)2": {"fastest_at_400_°C": "Zn(C2H5)2 → Zn(C2H5) + C2H5", "doubts": ["The total lacks Zn(C2H5)2 → Zn(CH3CH) + C2H6, which has no rate but may be faster."], "log10 of a ceiling on the calculated channels' forward rate per second at 200, 300 and 400 °C": {"ωB97M-V": [-8.5, -4.7, -1.7], "PBE0-D3(BJ)": [-8.0, -4.0, -0.7], "r²SCAN-D4": [-6.4, -2.9, 0.0], "ωB97M(2)": [-8.7, -5.0, -2.1], "CCSD(T)": [-8.4, -4.7, -2.1]}}}}, "simulated_growth": {"about": "Simulated every 25 °C. Growth is the metal's atoms a nm² in the last cycle, and counts from 0.15. It's unlimited, as in chemical vapour deposition, if it's over 30 or if a dose of the precursor by itself still deposits over a quarter as much after 200 to 1,900 s of it, on the shared steps, which lack any traps or routes that this cycle's add. That deposit may then still be changing, by tenfold or more. What one reactant deposits otherwise is named at about that share, and etching is a net loss of the metal. Such rates assume an endless supply of gas. Self-limited growth needn't be saturated, since the cycle may clear the residues that stop a reactant by itself. A window is where growth is self-limited, the metal's share of the deposit is within 9 at.% of the film's, the precursor doesn't go on depositing with its residues, and no foreign solid is named. One is named only if it's favoured at the end of every dose (in unlimited growth, of the precursor's), among the elements and the incomplete set of compounds, nearly all binary, that were calculated. The face also has to hold over one atom a nm² of each of its foreign elements, even if only in whole ligands, so a solid may be favoured within a window too. Of several, the one that gains most for each of its atoms is named, though another may be more stable. Where the cycles swing, and no solid passes that test in all of them, one that passes it in over half of them is named. All four functionals put every checked deposition from a halide, a carbonyl or RuO4 too far uphill, by about half of its enthalpy's mean size, so a lack of growth, or etching, may be false even where they agree.", "doubt": "Zn or ZnF2 leaves as fast as its vapour pressure in the model allows at 75 °C in rev-vdW-DF2; 200 and 425 to 450 °C in r²SCAN+rVV10. That rate is an upper bound, and the pressure can be several powers of ten off, so any etching, onset or end of growth there is unsure.", "rev-vdW-DF2": {"outcomes": {"50 °C": "no growth of Mo, with solid MoC favoured", "100 to 650 °C": "no growth of Mo, with solid C favoured"}, "°C": [100, 150, 200, 250, 300, 350, 400], "Mo in a cycle": [0, 0, 0, 0, 0, 0, 0], "Mo from the precursor alone": [0, 0, 0, 0, 0, 0, 0]}, "r²SCAN+rVV10": {"outcomes": {"50 °C": "no growth of Mo, with solid ZnF2 favoured", "75 °C": "no growth of Mo, with solid MoC favoured", "100 °C": "no growth of Mo, with solid ZnF2 favoured", "125 to 650 °C": "no growth of Mo, with solid C favoured"}, "°C": [100, 150, 200, 250, 300, 350, 400], "Mo in a cycle": [0, 0, 0, 0, 0, 0, 0], "Zn in a cycle": [0, 0, -0.049, 0, 0, 0, 0], "Mo from the precursor alone": [0, 0, 0, 0, 0, 0, 0], "still_changing_in_the_last_cycle": "50 °C", "where_the_layer_swings_from_cycle_to_cycle_so_that_the_last_ones'_mean_is_given": "425 to 450 °C", "at_400_°C_where_the_cycles_give_no_growth": {"left_on_each_nm2": {"C2*": 6.8, "C*": 0.39, "O*": 0.24}}}, "optB88-vdW": {"outcomes": {"50 to 650 °C": "no growth of Mo, with solid C favoured"}, "°C": [100, 150, 200, 250, 300, 350, 400], "Mo in a cycle": [0, 0, 0, 0, 0, 0, 0], "Mo from the precursor alone": [0, 0, 0, 0, 0, 0, 0], "earlier_cycles_that_did_grow_where_the_last_doesn't,_if_ten_or_more": {"75 °C": 42}, "where_the_layer_swings_from_cycle_to_cycle_so_that_the_last_ones'_mean_is_given": "50 °C", "at_400_°C_where_the_cycles_give_no_growth": {"left_on_each_nm2": {"C2*": 6.6, "C*": 1.0, "Zn(C2H5)*": 0.14}}}, "RPBE": {"outcomes": {"50 to 150 °C": "no growth of Mo, with solid C favoured", "175 to 325 °C": "no growth of Mo", "350 to 575 °C": "no growth of Mo, with solid C favoured", "600 to 650 °C": "etching, with solid C favoured"}, "°C": [100, 150, 200, 250, 300, 350, 400], "Mo in a cycle": [0, 0, 0, 0, 0, 0, 0], "Mo from the precursor alone": [0, 0, 0, 0, 0, 0, 0], "still_changing_in_the_last_cycle": "525 to 550 °C", "at_400_°C_where_the_cycles_give_no_growth": {"left_on_each_nm2": {"C2*": 6.4, "C*": 0.79, "O*": 0.21}}}, "rev-vdW-DF2, if every adsorbate crowds every other": {"50 °C": "no growth of Mo", "75 to 650 °C": "no growth of Mo, with solid MoO2 favoured"}}, "one_simulated_cycle": {"about": "Cycle 100 of rev-vdW-DF2's simulation at 75 °C, on each nm². Only the largest amounts are given.", "doses": [{"dose": "MoOF4", "gases_given_off_less_taken_up": {"MoOF4(g)": -9.5, "MoO2F2(g)": 4.7, "MoF5(g)": 4.2, "Zn(C2H5)F(g)": 0.96, "C2H6(g)": 0.38, "Zn(C2H5)2(g)": 0.25, "C2H4(g)": 0.13}, "left_after_its_purge": {"H*": 13, "C2*": 5.8, "ZnF2*": 3.1, "MoO2F2*": 0.78, "Zn(C2H5)*": 0.43}}, {"dose": "Zn(C2H5)2", "gases_given_off_less_taken_up": {"Zn(C2H5)2(g)": -11, "C2H4(g)": 9.6, "Zn(C2H5)F(g)": 6.7, "C2H6(g)": 4.5, "Zn(g)": 3.4, "H2(g)": 2.4, "MoO2F2(g)": 0.074}, "left_after_its_purge": {"H*": 13, "C2*": 5.8, "MoO2F*": 0.72, "ZnF*": 0.45}}]}, "simulated_window_up_to_400_°C": {"rev-vdW-DF2": "none", "r²SCAN+rVV10": "none", "optB88-vdW": "none", "RPBE": "none", "agreement": "No functional has one.", "rev-vdW-DF2, if every adsorbate crowds every other": "none", "rev-vdW-DF2, if a metal atom can join or leave the film with one halogen, as at a kink": "none", "self-limited growth, without the window's other conditions": {"rev-vdW-DF2": "75 °C", "r²SCAN+rVV10": "none", "optB88-vdW": "none", "RPBE": "none"}}}